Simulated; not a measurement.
{"formula": "Ca2NiP", "space_group": "Amm2", "property": "magnetic ground state among collinear orders", "method": {"name": "r²SCAN", "program": "dft", "known_error": "On metals of V to Ni other than oxides and halides in our tests, it told rightly whether a magnet has a net moment or is an antiferromagnet in 82 of 96, made strong magnets' net moments 14% too large on average, and gave moments to 13 of 22 that have no magnetic order. Its competing phases and elements may have used any of our builds. Put on one zero, their energies agreed within 0.13 meV per atom in nine of ten, but about one magnetic run in fifty ended in another state."}, "notes": ["The polarisation is averaged over about 0.1 eV.", "This is the lowest state found from two collinear starts."], "caution": "Some of these results are doubtful; see the notes after them.", "values": {"magnetic_order": "ferromagnetic", "kind_of_order_is_decided_in_this_method": false, "net_moment_μB_per_formula_unit": 0.28, "magnetisation_T": 0.037, "spin_polarisation_at_fermi_level_percent": 9}, "structure": {"cell": {"a": 4.1, "b": 4.307, "c": 9.818}, "sites": [["Ca", "2a", 0, 0, 0], ["Ca", "2b", 0.5, 0, 0.2885], ["Ni", "2a", 0, 0, 0.6845], ["P", "2b", 0.5, 0, 0.5951]], "relaxed_in": "r²SCAN", "starting_structure": "a calculated one from the Alexandria database"}, "ground_state": {"method": "r²SCAN", "program": "dft", "energy_above_hull_meV_per_atom": 125}, "notes_on_the_results": {"notes": ["The magnetic order is undecided, since no order with opposed spins was tried. The values are for parallel spins. The moment lies between the atoms. DFT often gives a metal weak moments that the real one lacks, so this one's may not be real."]}}